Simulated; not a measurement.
{"formula": "Hf2TiPt4Sb4", "space_group": "I-42m", "property": "Seebeck coefficient against doping and temperature", "of": {"carriers": "electrons"}, "method": {"name": "Boltzmann equation at a constant relaxation time, on r²SCAN's bands with spin–orbit coupling", "program": "The DFT code and BoltzTraP2 26.3.1", "known_error": "In our tests on 18 doped crystals with gaps under 1 eV in r²SCAN, it missed 76 measured coefficients by 24 μV/K in the median, and nine in ten by under 100."}, "notes": ["BoltzTraP2 interpolated the bands from 213 k-points that symmetry leaves distinct, and misses further points near the edges by about 1 meV.", "In an intermetallic compound of a transition metal, HSE06 can make the gap far too wide.", "Each mass is that of one parabolic band with as many electrons and the same conductivity or Seebeck coefficient. Those are of the electrons alone, and count the undoped crystal's own among them.", "The values without an axis are for grains of all orientations side by side.", "While one sign of carrier conducts, the coefficient depends on how the relaxation time changes with energy, and not on its length. The second set of values has scattering in proportion to the density of states, which in doped crystals missed measurements by more, nearly always falling short, and sometimes had the wrong sign.", "Doping only moves the Fermi level in the static crystal's bands, which is crude at 10²¹ per cm³. Phonon drag and polarons are left out, and whether the crystal can be so doped or so heated isn't calculated."], "caution": "Some of these results are doubtful; see the notes after them.", "values": {"net_doping_per_cm3": [1e+18, 1e+19, 1e+20, 1e+21], "seebeck_coefficient_microvolt_per_K": {"300 K": [-387, -200, -95, -83], "600 K": [-558, -366, -216, -138], "900 K": [-344, -490, -316, -179]}, "seebeck_coefficient_with_scattering_by_density_of_states_microvolt_per_K": {"300 K": [-321, -133, 11, 14], "600 K": [-432, -237, -62, 16], "900 K": [-428, -328, -141, -11]}, "seebeck_coefficient_by_axis_microvolt_per_K": {"a": {"300 K": [-384, -198, -95, -86], "600 K": [-559, -367, -219, -141], "900 K": [-352, -493, -319, -180]}, "c": {"300 K": [-399, -213, -93, -65], "600 K": [-553, -360, -200, -123], "900 K": [-301, -476, -301, -172]}}, "conductivity_over_relaxation_time_1e18_per_ohm_m_s": {"300 K": [0.061, 0.57, 3.7, 19], "600 K": [0.036, 0.34, 2.8, 17], "900 K": [0.036, 0.22, 2.0, 15]}, "conductivity_over_relaxation_time_by_axis_1e18_per_ohm_m_s": {"a": {"300 K": [0.077, 0.72, 4.5, 24], "600 K": [0.045, 0.43, 3.5, 22], "900 K": [0.046, 0.28, 2.6, 20]}, "c": {"300 K": [0.028, 0.27, 2.0, 7.5], "600 K": [0.017, 0.17, 1.3, 7.1], "900 K": [0.017, 0.1, 0.92, 6.3]}}, "undoped_seebeck_coefficient_microvolt_per_K": {"600 K": 62, "900 K": 113}, "undoped_seebeck_coefficient_with_scattering_by_density_of_states_microvolt_per_K": {"600 K": -577, "900 K": -273}, "undoped_seebeck_coefficient_by_axis_microvolt_per_K": {"a": {"600 K": 77, "900 K": 100}, "c": {"600 K": -27, "900 K": 178}}, "undoped_conductivity_over_relaxation_time_1e18_per_ohm_m_s": {"600 K": 0.00076, "900 K": 0.03}, "undoped_conductivity_over_relaxation_time_by_axis_1e18_per_ohm_m_s": {"a": {"600 K": 0.00097, "900 K": 0.038}, "c": {"600 K": 0.00032, "900 K": 0.014}}, "undoped_carriers_of_each_sign_per_cm3": {"600 K": 1e+16, "900 K": 5.9e+17}, "fermi_level_above_the_conduction_band_bottom_eV": {"300 K": [-0.05, 0.02, 0.12, 0.27], "600 K": [-0.19, -0.07, 0.07, 0.23], "900 K": [-0.37, -0.2, -0.02, 0.19]}, "conductivity_mass_in_electron_masses": {"300 K": [0.46, 0.49, 0.77, 1.5], "600 K": [0.79, 0.82, 1.0, 1.6], "900 K": [1.3, 1.3, 1.4, 1.8]}, "seebeck_mass_in_electron_masses": {"300 K": [0.43, 0.45, 0.73, 2.9], "600 K": [0.82, 0.86, 1.2, 2.7], "900 K": [1.6, 1.6, 1.8, 2.7]}, "highest_power_factor_over_relaxation_time_1e10_W_per_m_K2_s": {"300 K": 13, "600 K": 33, "900 K": 49}, "doping_at_that_power_factor_per_cm3": {"300 K": 1e+21, "600 K": 1e+21, "900 K": 1e+21}, "seebeck_coefficient_at_that_power_factor_microvolt_per_K": {"300 K": -83, "600 K": -138, "900 K": -179}, "with_a_coefficient_of_at_least_100_microvolt_per_K": {"highest_power_factor_over_relaxation_time_1e10_W_per_m_K2_s": {"300 K": 2.9}, "doping_at_that_power_factor_per_cm3": {"300 K": 7e+19}, "seebeck_coefficient_at_that_power_factor_microvolt_per_K": {"300 K": -100}}, "gap_of_these_bands_eV": 0.94}, "structure": {"cell": {"a": 6.305, "c": 12.387}, "sites": [["Hf", "4d", 0, 0.5, 0.25], ["Ti", "2a", 0, 0, 0], ["Pt", "8i", 0.2299, 0.2299, 0.1284], ["Sb", "4c", 0, 0.5, 0], ["Sb", "4e", 0, 0, 0.2685]], "relaxed_in": "r²SCAN", "starting_structure": "a calculated one from the Open Quantum Materials Database"}, "ground_state": {"method": "r²SCAN", "program": "dft", "energy_above_hull_meV_per_atom": 4, "magnetic_order": "none"}, "notes_on_the_results": {"notes": ["The undoped crystal's own electrons and holes change the coefficient by 10 μV/K or more up to 10¹⁸ per cm³ at 900 K, and the second set's often at heavier doping and lower temperature too. Those values hang on the gap, and on giving electrons and holes the same relaxation time. HSE06 gives these bands a gap of 1.19 eV.", "The bands have a gap of 0.94 eV, against a gap of 0.91 eV without spin–orbit coupling.", "Within 0.3 eV of their bottom, the conduction bands have minima at the zone-boundary point k = (0, 0, 1) (one valley), at the zone-boundary point k = (0, 0, 1) (one valley, 0.14 eV higher) and at the zone-boundary point k = (0, 0, 1) (one valley, shared by 2 bands, 0.26 eV higher). Here k is in the reciprocal axes of the conventional cell. Valleys with a barrier of under 15 meV between them count as one.", "The undoped values hang on the gap, and the coefficient above all on the assumption that electrons and holes have the same relaxation time. At 600 and 900 K the two sets disagree even in its sign, so the bands alone don't settle it. At 600 K they hold only for a perfect crystal, since a real one's defects can outnumber so few carriers. At 300 K the gap is too wide for the sums to give them.", "The highest power factor is sought among the dopings of 10¹⁷ to 10²¹ per cm³ that give the coefficient the carriers' own sign, and leave the Fermi level within 0.5 eV of the gap. At 300, 600 and 900 K it is still rising at one of those limits. At 300 K its coefficient is under 100 μV/K in size, so the carriers' own conduction of heat would leave a poor thermoelectric.", "The remaining notes are on the crystal's structure and ground state.", "Without spin–orbit coupling, a narrow gap in r²SCAN of a compound of Sb, Te, Hg or Tl can be too wide as well as too narrow."]}, "run_times": {"this_property": ["r²SCAN+SOC single point with band energies, 3 runs (11 atoms, 36 k-points): from 37 s (bands at 20 k-points) to 2.5 min (bands at 127 k-points) on 16 vCPUs (Intel Xeon), summing to 5.0 min.", "r²SCAN+SOC single point with band energies (11 atoms, 36 k-points, bands at 4 k-points): 57 s on 4 vCPUs (Intel Xeon).", "BoltzTraP2, band interpolation and Boltzmann transport (11 atoms, 24 bands, 213 irreducible k-points): 12 s on 4 vCPUs (Intel Xeon).", "BoltzTraP2, band interpolation and search for valleys (11 atoms, 24 bands, 213 irreducible k-points): 13 s on 4 vCPUs (Intel Xeon).", "Together these used 86 vCPU-minutes."]}}